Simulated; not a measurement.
{"formula": "Li2ScCl5", "space_group": "Cmcm", "property": "relaxed structure and formation energy", "method": {"name": "r²SCAN", "program": "dft", "known_error": "On oxides and halides in our tests, it missed measured formation enthalpies by 0.07 eV per atom and volumes by 1% on average. Its competing phases and elements may have used any of our builds. Put on one zero, their energies agreed within 0.13 meV per atom in nine of ten, but about one magnetic run in fifty ended in another state."}, "notes": ["A learned potential took the relaxation's first steps, and DFT finished it. No distortion of lower symmetry was looked for, except any that an order of spins or orbitals brings, so the crystal may be unstable against one.", "The hull is built from a list of measured and predicted phases of these elements, in the same method. Most of those were relaxed by a learned potential and then loosely by DFT, which in a few left the potential's cell as it was.", "In our tests the cohesive energies of 22 transition metals missed by 0.4 eV per atom on average, and a compound carries its elements' errors in proportion.", "A label such as Cl1 counts that element's sites, in the structure's order.", "The formation energy is relative to bcc Li, hcp Sc (ferromagnetic in r²SCAN, unlike the real metal; the moments lower that metal by about 40 meV per Sc atom) and Cl₂ molecules.", "Our list of phases has no other structure of this formula, so none was compared.", "The gap of a halide in r²SCAN is typically 25 to 35% too narrow, by our tests."], "values": {"formation_energy_eV_per_atom": -2.202, "energy_above_hull_meV_per_atom": 56, "cohesive_energy_eV_per_atom": 3.91, "band_gap_eV": 3.75, "gap_is_direct": false, "least_direct_gap_eV": 3.89, "density_g_per_cm3": 2.07, "volume_Å3_per_atom": 23.72, "magnetic_order": "none", "dimensions_of_bonding": 3, "is_polar": false, "nearest_neighbours_Å": {"Li–Cl": 2.4, "Sc–Cl": 2.42}, "neighbours": {"Li": "6 Cl at 2.40 to 2.93 Å [LiCl₆ octahedron, uneven bonds, angles 76 to 104°]", "Sc": "6 Cl (2 at 2.42, 2 at 2.52 and 2 at 2.54 Å) [ScCl₆ octahedron, angles 84 to 105°]", "Cl1": "2 Sc at 2.52 Å (160° apart) and 2 Li at 2.93 Å", "Cl2": "2 Li at 2.40 and 2.54 Å and 1 Sc at 2.42 Å", "Cl3": "1 Sc at 2.54 Å and 3 Li (2 at 2.56 and 1 at 2.78 Å)"}, "shortest_distances_of_other_pairs_Å": {"Li–Li": 3.75, "Li–Sc": 3.79}, "lowest_mixture_of_other_formulas": [{"formula": "LiCl", "space_group": "Fm-3m", "share_of_atoms": 0.5, "formation_energy_eV_per_atom": -2.071, "structure_is_from": "the Materials Project"}, {"formula": "ScCl3", "space_group": "R-3", "share_of_atoms": 0.5, "formation_energy_eV_per_atom": -2.446, "structure_is_from": "the Materials Project"}], "energy_above_that_mixture_meV_per_atom": 56}, "structure": {"cell": {"a": 4.955, "b": 12.298, "c": 12.455}, "sites": [["Li", "8f", 0, 0.1439, 0.0497], ["Sc", "4c", 0, 0.8041, 0.25], ["Cl", "4c", 0, 0.2682, 0.25], ["Cl", "8f", 0, 0.05, 0.6196], ["Cl", "8f", 0, 0.3217, 0.5882]], "relaxed_in": "r²SCAN", "before_relaxation": {"source": "a calculated one from the Alexandria database", "space_group": "Cmcm", "cell": {"a": 4.96, "b": 12.483, "c": 12.644}, "sites": [["Li", "8f", 0, 0.1471, 0.0434], ["Sc", "4c", 0, 0.8113, 0.25], ["Cl", "4c", 0, 0.2757, 0.25], ["Cl", "8f", 0, 0.0447, 0.6207], ["Cl", "8f", 0, 0.3143, 0.5894]]}}, "notes_on_the_results": {"notes": ["Through its 6 Cl, Li shares edges with 3 Li and 3 Sc, and corners with 3 Li (Li–Cl–Li 117 to 151°) and 1 Sc. Through its 6 Cl, Sc shares edges with 6 Li, and corners with 2 Li and 2 Sc (Sc–Cl–Sc 160°).", "No moments survive from a start with parallel spins.", "The band gap is indirect, from Γ to the zone-boundary point k = (0, 1, 0). The least direct gap lies at Γ. Here k is in the reciprocal axes of the conventional cell."]}, "run_times": {"relaxation_and_ground_state": ["The learned potential PET-MAD, first guess at the structure, which DFT may not use (16 atoms): 13 s on 4 vCPUs (AMD EPYC).", "r²SCAN single point, 2 runs (16 atoms): 18 s (108 k-points) and 22 s (24 k-points, spin-polarised) on 4 vCPUs (Intel Xeon).", "r²SCAN relaxation (16 atoms, 24 k-points, 4 steps): 30 s on 4 vCPUs (Intel Xeon).", "r²SCAN single point with band energies (16 atoms, 24 k-points, bands at 57 k-points): 11 s on 16 vCPUs (Intel Xeon).", "r²SCAN single point with band energies (16 atoms, 24 k-points, bands at 18 k-points): 24 s on 4 vCPUs (Intel Xeon).", "Together these used 10 vCPU-minutes."]}}